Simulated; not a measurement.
{"formula": "Rb2Cu2TiS4", "space_group": "P4_2/mcm", "property": "relaxed structure and ground state", "method": {"name": "MS2", "program": "VASP 6.6.1", "in_general": "The crystal is relaxed with density functional theory in VASP, a plane-wave PAW code, using MS2, a meta-GGA functional, with spin. DFT starts from a learned potential's guess (PET-MAD or PET-OMat) where that lies near the starting structure, and from the starting structure too where the guess goes far. A few collinear magnetic orders are tried wherever a moment survives, and the relaxation keeps the starting symmetry unless such an order lowers it. All this is at 0 K, for perfectly ordered crystals, without zero-point energy, spin–orbit coupling, a Hubbard U or long-range dispersion forces. VASP gives the energies, forces and stresses, and our own optimiser moves the atoms and the cell, with the stress corrected for the finite cutoff. In our tests, runs on one structure settled in states up to 0.17 eV per atom apart, and volumes were up to 8% too small."}, "structure": {"cell": {"a": 5.568, "c": 13.269}, "sites": [["Rb", "4i", 0.2599, 0.2599, 0], ["Cu", "4e", 0, 0.5, 0.25], ["Ti", "2b", 0, 0, 0.25], ["S", "8o", 0.2394, 0.2394, 0.3466]], "relaxed_in": "MS2", "starting_structure": "a measured one from the Crystallography Open Database", "before_relaxation": {"space_group": "P4_2/mcm", "cell": {"a": 5.605, "c": 13.154}, "sites": [["Rb", "4i", 0.2631, 0.2631, 0], ["Cu", "4e", 0, 0.5, 0.25], ["Ti", "2b", 0, 0, 0.25], ["S", "8o", 0.2368, 0.2368, 0.348]]}}, "values": {"volume_Å3_per_atom": 22.86, "density_g_per_cm3": 3.83, "formation_energy_eV_per_atom": -1.104, "band_gap_eV": 1.76, "least_direct_gap_eV": 2.01, "magnetic_order": "none"}, "measured": ["Measured at 153 K: a = 5.605 Å and c = 13.154 Å (Huang and Ibers, Inorganic Chemistry, 2001; COD 4319681). The relaxed volume is 0.5% smaller. In the measured cell, the relaxed fractional coordinates put every atom within 0.03 Å of its measured place."], "notes_on_the_results": {"notes": ["Relaxed Rb₂Cu₂TiS₄: space group P4_2/mcm, 18 atoms in the primitive cell, 22.86 Å³ per atom, 3.83 g/cm³", "Neighbours: Rb has 8 S at 3.45 Å [RbS₈ cube]. Cu has 4 S at 2.35 Å and 2 Ti at 2.78 Å [CuS₄ tetrahedron, angles 104 to 114°]. Ti has 4 S at 2.28 Å and 4 Cu at 2.78 Å [TiS₄ tetrahedron]. S has 1 Ti at 2.28 Å, 2 Cu at 2.35 Å and 4 Rb at 3.45 Å. The shortest Rb–Rb distance is 3.78 Å, Rb–Cu 3.86 Å, Rb–Ti 3.90 Å and Cu–Cu 3.94 Å.", "Formation energy: −1.104 eV per atom, from bcc Rb (space group Im-3m), fcc Cu (space group Fm-3m), hcp Ti (space group P6_3/mmc) and orthorhombic S₈ (space group Fddd).", "Magnetism: no moments survive from a start with parallel spins.", "Band gap (MS2): 1.76 eV, indirect, from M to Γ. The least direct gap is 2.01 eV, at Γ."]}, "run_times": {"this_calculation": ["VASP, MS2 single point (18 atoms, 16 k-points, spin-polarised, light settings): 15 min on 4 vCPUs (AMD EPYC).", "VASP, MS2 single point (18 atoms, 64 k-points): 6.0 min on 16 vCPUs (Intel Xeon).", "The learned potential PET-OMat, finite-difference Hessian to precondition DFT's relaxation (18 atoms): 8 s on 4 vCPUs (Intel Xeon).", "VASP, MS2 relaxation (18 atoms, 16 k-points, 3 steps): 8.5 min on 16 vCPUs (Intel Xeon).", "VASP, MS2 single point with band energies (18 atoms, 32 k-points, bands at 30 k-points): 9.6 min on 16 vCPUs (Intel Xeon).", "Together these used 7.4 vCPU-hours."]}}